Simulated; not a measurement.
{"material": "amorphous SiO₂/largely crystalline HfO₂ with an oxide layer of 50% La and 50% Lu, at 3.6×10¹⁴ cations/cm²", "family": "thinner and thicker dipole layers between amorphous silica and largely crystalline hafnia", "design": {"dopant": "Lu", "codopant": "La", "share": 50, "cations": 4}, "added_cations_1e14_per_cm2": {"La": 1.81, "Lu": 1.81}, "method": "Learned potentials made this structure. NEP89 quenched the two films, and PET-MAD relaxed them, and then, with every mass set to 25 u, melted the middle of the stack at 5000 K, held it at 3200 K for 4.5 ps, cooled it to 1400 K in 9 ps and then to 100 K, and relaxed it. r²SCAN at 500 eV (PAW, Γ point, dipole correction) then relaxed it for up to 12 steps, towards 0.12 eV/Å. Atoms tagged 0 stayed where the potentials put them, and those tagged 2 moved as one body. The undoped stacks' and crystalline oxides' values were calculated beforehand in the DFT code, with the same PAW files. A threshold shift is the vacuum step of a blank, which is the same stack with a layer of HfO₂, less this stack's. The blank's layer has as many cations as this one. What HSE06 adds to the blank is taken from a blank with eight. No cell was tested for whether bonds still join the silica to the hafnia.", "check_against_measurements": "At this dose the method failed its check. With La, Al and Y, mean shifts from the blank were 0.165 V off, where predicting no shift gives 0.166, though the three came out in the measured order. From the stack with no layer, which wasn't the check's zero, they were 0.05 V off. The measured values were interpolated or scaled from other doses, and the other elements and quantities are unchecked at this one. Measured with La alone, in other stacks: −55 mV for each 10¹⁴/cm² (Suarez-Segovia et al., IEEE Electron Device Letters), and −0.35 V from a cap of unknown dose (Sato et al., VLSI Symposium 2008). No measured shift was compared for Lu.", "limits": "There is no silicon channel, gate metal or fixed charge, and the layer was put at the interface by hand. The potentials have no explicit long-range electrostatics. PET-MAD's energies favour large dipoles more than r²SCAN's do, so it probably exaggerates differences between layers. The slab's free faces can set its gap. The melt's height is fixed by an assumed volume for each oxide, which the added thickness mostly repeats.", "note": "This is one small glass. Its step scatters from glass to glass by 0.6 to 1.2 V, depending on the layer, so only the mean of many is a prediction. A state's shares are as the DFT code divides it among the atoms, and another division would give other shares.", "zero_of_the_shifts": "The blank only adds HfO₂ to HfO₂, which should shift nothing, yet its vacuum step lies 0.21 ± 0.05 V from that of the stack with no layer, for an unknown cause. So the zero of these shifts is unsure by about that much, and those from the blank were mostly more negative than the measured ones.", "threshold_shift_of_all_cells_V": {"mean": -0.319, "standard_error": 0.07, "cells": 128, "mean_from_the_stack_with_no_layer": -0.106}, "r2SCAN": {"vacuum_step_hafnia_less_silica_eV": -1.389, "slab_gap_eV": 4.32, "highest_filled_state_shares": {"Si": 0.02, "O": 0.93, "Hf": 0.01, "Lu": 0.04, "La": 0.0}, "lowest_empty_state_shares": {"Si": 0.0, "O": 0.4, "Hf": 0.6, "Lu": 0.0, "La": 0.0}, "threshold_shift_V": 0.723, "largest_force_left_eV_per_angstrom": 0.184, "dopants": {"La": {"effective_coordination_number": 6.1, "oxygen_bond_angstrom": 2.467, "share_of_its_oxygens_on_Si": 0.69, "share_of_its_oxygens_on_Hf": 0.54}, "Lu": {"effective_coordination_number": 4.35, "oxygen_bond_angstrom": 2.148, "share_of_its_oxygens_on_Si": 0.67, "share_of_its_oxygens_on_Hf": 0.44}}, "Si_O_Si_bridges": 41, "oxygens_on_one_Si": 14, "O_O_bonds": 0}, "structure_from_the_learned_potentials": {"cell_angstrom": [10.5, 10.5, 28.0], "elements": "Si O Si O O O O O O Si O O Si O O O Si O O O Si O O O Si O O O O O Si O Si Si Si Si Si Si O O O O O Si Si O O O Si O O Si O Si Si O O Si O Si O O O O Si O O O O O Si O O O O Hf O O O O Hf O O Hf O Hf Hf O O O O O Hf O Hf O Hf O Hf Hf Hf O Hf O Hf O Hf O Hf O O Hf O O Hf O Hf O O O O O O Hf Hf Hf Hf O O O O Hf O O O O O O O O O Hf O O Lu Lu La La O O O O O O", "tags": "1101011001111011100000001111101011110001110010010010100110011011100100011222211212221212111121121112121222112221121122111211122112222222111122121111111111", "positions_angstrom": [[0.738, 2.886, 13.871], [0.362, 1.304, 14.108], [9.562, 9.841, 6.535], [0.464, 7.425, 12.344], [8.583, 8.67, 5.927], [1.03, 3.573, 12.402], [1.954, 1.368, 11.965], [3.155, 3.699, 8.09], [9.185, 4.072, 5.83], [4.648, 4.314, 10.757], [2.758, 10.232, 10.25], [9.132, 8.805, 13.787], [7.954, 8.323, 9.698], [2.905, 9.26, 7.822], [4.395, 8.314, 9.736], [5.822, 10.117, 11.208], [2.917, 8.865, 9.397], [1.441, 1.63, 7.525], [7.373, 2.01, 6.009], [2.531, 6.176, 7.54], [7.741, 3.559, 6.461], [5.068, 5.57, 7.819], [2.299, 7.861, 5.599], [6.284, 1.317, 8.281], [1.86, 10.318, 11.593], [1.366, 2.942, 9.845], [7.813, 0.681, 12.613], [5.499, 3.538, 9.587], [8.137, 9.905, 10.088], [8.574, 0.166, 7.552], [6.138, 0.732, 15.424], [7.752, 3.458, 8.116], [5.39, 8.496, 11.046], [6.729, 2.62, 9.13], [10.274, 7.705, 13.868], [7.308, 0.328, 11.121], [7.122, 0.737, 7.024], [2.515, 6.272, 5.922], [0.587, 4.054, 7.545], [2.396, 9.576, 12.906], [0.911, 8.176, 14.956], [3.713, 5.421, 9.986], [2.121, 0.061, 5.621], [1.067, 1.28, 5.956], [9.351, 4.925, 15.173], [4.037, 5.784, 5.445], [10.129, 0.573, 5.622], [1.666, 7.904, 9.95], [3.575, 5.255, 8.374], [0.416, 9.106, 7.046], [9.703, 6.254, 14.353], [7.108, 8.424, 6.626], [2.108, 3.119, 14.748], [5.492, 5.781, 6.259], [1.964, 9.177, 6.496], [3.952, 8.791, 15.214], [6.803, 7.74, 10.672], [1.657, 3.068, 8.262], [7.347, 8.009, 8.185], [1.986, 2.842, 11.327], [9.456, 7.733, 10.043], [6.373, 9.893, 6.466], [5.63, 4.601, 11.96], [3.554, 3.245, 11.385], [0.306, 8.165, 10.864], [0.985, 2.749, 5.247], [1.237, 5.369, 5.374], [7.25, 1.917, 10.533], [6.233, 7.219, 5.993], [6.572, 4.59, 5.933], [0.334, 4.105, 5.944], [4.688, 7.874, 12.313], [0.455, 7.017, 19.003], [2.29, 8.283, 20.932], [0.527, 3.35, 22.747], [4.039, 7.169, 21.219], [5.785, 5.763, 20.733], [0.582, 1.734, 19.105], [4.011, 1.602, 19.141], [7.544, 0.543, 22.684], [5.748, 0.592, 18.71], [4.035, 3.354, 22.746], [0.534, 0.54, 22.69], [4.033, 1.918, 21.221], [7.543, 4.572, 18.107], [0.539, 7.166, 21.226], [9.266, 5.687, 18.509], [7.531, 3.352, 22.743], [6.877, 9.805, 15.609], [10.043, 4.771, 16.658], [0.448, 9.76, 18.681], [2.397, 4.272, 17.351], [9.282, 4.502, 22.32], [5.752, 1.468, 16.858], [5.92, 5.888, 18.555], [2.278, 0.506, 20.735], [9.251, 0.545, 18.462], [9.385, 9.757, 16.638], [6.729, 3.463, 16.482], [2.281, 4.501, 22.32], [2.302, 0.402, 18.557], [5.783, 3.034, 20.925], [0.497, 8.385, 17.169], [4.032, 5.793, 22.687], [0.529, 1.916, 21.218], [4.046, 8.601, 22.747], [7.638, 8.485, 17.012], [0.399, 4.447, 18.962], [5.784, 4.503, 22.314], [7.539, 8.602, 22.745], [5.79, 8.286, 20.924], [3.87, 8.164, 17.049], [2.059, 1.624, 17.008], [9.282, 5.762, 20.74], [2.072, 5.731, 18.659], [5.297, 3.512, 14.977], [9.292, 9.754, 22.316], [9.293, 8.284, 20.932], [5.132, 4.526, 17.251], [2.23, 9.575, 16.954], [7.762, 4.677, 15.314], [0.544, 8.599, 22.753], [7.437, 9.761, 18.454], [3.575, 4.272, 15.672], [0.629, 3.029, 17.493], [7.535, 1.918, 21.214], [5.792, 9.751, 22.316], [7.601, 6.968, 19.079], [9.22, 7.21, 17.07], [5.787, 0.509, 20.733], [7.53, 5.795, 22.692], [7.539, 7.169, 21.22], [4.036, 0.543, 22.689], [2.28, 3.03, 20.935], [9.288, 0.509, 20.729], [2.276, 5.758, 20.737], [5.858, 7.387, 17.121], [4.95, 0.865, 14.36], [4.003, 6.657, 18.988], [9.909, 3.651, 14.354], [0.533, 5.791, 22.697], [2.291, 9.752, 22.321], [7.506, 1.678, 19.109], [9.281, 3.036, 20.927], [3.16, 7.655, 13.648], [8.979, 0.256, 14.462], [6.149, 2.652, 13.012], [2.62, 0.362, 14.919], [0.366, 9.768, 11.21], [2.164, 7.062, 17.155], [7.35, 1.807, 15.028], [3.415, 5.925, 14.825], [4.318, 9.651, 18.336], [9.447, 1.989, 17.093]]}, "structure_after_r2SCAN": {"cell_angstrom": [10.5, 10.5, 28.0], "elements": "Si O Si O O O O O O Si O O Si O O O Si O O O Si O O O Si O O O O O Si O Si Si Si Si Si Si O O O O O Si Si O O O Si O O Si O Si Si O O Si O Si O O O O Si O O O O O Si O O O O Hf O O O O Hf O O Hf O Hf Hf O O O O O Hf O Hf O Hf O Hf Hf Hf O Hf O Hf O Hf O Hf O O Hf O O Hf O Hf O O O O O O Hf Hf Hf Hf O O O O Hf O O O O O O O O O Hf O O Lu Lu La La O O O O O O", "tags": "1101011001111011100000001111101011110001110010010010100110011011100100011222211212221212111121121112121222112221121122111211122112222222111122121111111111", "positions_angstrom": [[0.869, 2.96, 13.878], [0.269, 1.456, 14.055], [9.562, 9.841, 6.535], [0.379, 7.524, 12.279], [8.583, 8.67, 5.927], [0.907, 3.64, 12.38], [1.898, 1.421, 11.953], [3.155, 3.699, 8.09], [9.185, 4.072, 5.83], [4.594, 4.328, 10.741], [2.761, 10.32, 10.188], [8.784, 8.834, 13.401], [7.942, 8.388, 9.686], [2.905, 9.26, 7.822], [4.397, 8.354, 9.763], [5.809, 10.148, 11.198], [2.936, 8.915, 9.399], [1.441, 1.63, 7.525], [7.373, 2.01, 6.009], [2.531, 6.176, 7.54], [7.741, 3.559, 6.461], [5.068, 5.57, 7.819], [2.299, 7.861, 5.599], [6.284, 1.317, 8.281], [1.83, 10.386, 11.502], [1.304, 2.96, 9.832], [7.794, 0.832, 12.566], [5.437, 3.537, 9.571], [8.094, 9.972, 10.082], [8.574, 0.166, 7.552], [5.935, 0.774, 15.192], [7.752, 3.458, 8.116], [5.422, 8.538, 11.048], [6.69, 2.647, 9.111], [9.977, 7.825, 13.673], [7.254, 0.415, 11.106], [7.122, 0.737, 7.024], [2.515, 6.272, 5.922], [0.587, 4.054, 7.545], [2.337, 9.571, 12.784], [0.376, 8.518, 14.859], [3.688, 5.464, 9.971], [2.121, 0.061, 5.621], [1.067, 1.28, 5.956], [9.291, 5.059, 15.074], [4.037, 5.784, 5.445], [10.129, 0.573, 5.622], [1.68, 7.964, 9.95], [3.575, 5.255, 8.374], [0.416, 9.106, 7.046], [9.503, 6.308, 14.105], [7.108, 8.424, 6.626], [2.401, 3.038, 14.456], [5.492, 5.781, 6.259], [1.964, 9.177, 6.496], [3.677, 8.905, 15.1], [6.82, 7.773, 10.671], [1.657, 3.068, 8.262], [7.347, 8.009, 8.185], [1.909, 2.906, 11.32], [9.457, 7.81, 9.961], [6.373, 9.893, 6.466], [5.578, 4.717, 11.907], [3.451, 3.343, 11.375], [0.286, 8.25, 10.793], [0.985, 2.749, 5.247], [1.237, 5.369, 5.374], [7.229, 1.99, 10.509], [6.233, 7.219, 5.993], [6.572, 4.59, 5.933], [0.334, 4.105, 5.944], [4.75, 7.896, 12.326], [0.079, 7.37, 18.804], [1.85, 8.648, 20.697], [0.086, 3.714, 22.512], [3.598, 7.534, 20.983], [5.344, 6.128, 20.498], [0.14, 2.074, 18.862], [3.554, 1.9, 18.884], [7.103, 0.908, 22.449], [5.263, 0.845, 18.48], [3.594, 3.718, 22.51], [0.093, 0.906, 22.454], [3.592, 2.283, 20.985], [7.294, 4.925, 17.869], [0.098, 7.531, 20.99], [8.908, 6.073, 18.351], [7.09, 3.717, 22.508], [6.436, 9.768, 15.465], [9.74, 5.268, 16.616], [0.016, 10.113, 18.485], [2.062, 4.513, 17.118], [8.841, 4.867, 22.085], [5.373, 1.512, 16.577], [5.534, 6.045, 18.344], [1.837, 0.871, 20.5], [8.818, 0.885, 18.237], [8.968, 10.134, 16.5], [6.772, 3.367, 16.588], [1.84, 4.866, 22.085], [1.821, 0.751, 18.32], [5.342, 3.399, 20.69], [0.11, 8.709, 16.983], [3.591, 6.158, 22.451], [0.088, 2.281, 20.983], [3.605, 8.966, 22.512], [7.177, 8.704, 16.996], [0.039, 4.756, 18.813], [5.343, 4.868, 22.079], [7.098, 8.967, 22.51], [5.349, 8.651, 20.688], [3.482, 8.34, 16.951], [1.53, 1.9, 16.747], [8.841, 6.127, 20.504], [1.668, 5.992, 18.408], [5.382, 3.655, 15.026], [8.851, 10.119, 22.081], [8.852, 8.649, 20.696], [4.897, 4.448, 17.335], [1.909, 9.833, 16.816], [7.828, 4.386, 15.013], [0.103, 8.964, 22.517], [7.056, 10.116, 18.351], [3.572, 4.306, 15.655], [0.226, 3.402, 17.258], [7.094, 2.283, 20.979], [5.351, 10.116, 22.08], [7.172, 7.303, 18.865], [8.82, 7.58, 16.887], [5.346, 0.874, 20.498], [7.089, 6.16, 22.457], [7.098, 7.534, 20.984], [3.595, 0.908, 22.453], [1.84, 3.395, 20.7], [8.847, 0.874, 20.493], [1.835, 6.123, 20.502], [5.46, 7.514, 16.942], [4.888, 1.06, 14.028], [3.591, 6.887, 18.722], [10.435, 3.884, 14.828], [0.092, 6.156, 22.462], [1.85, 10.117, 22.085], [6.966, 2.136, 18.746], [8.84, 3.401, 20.692], [3.15, 7.661, 13.522], [8.925, 0.237, 14.298], [6.512, 3.066, 13.125], [2.592, 0.497, 14.697], [0.338, 9.863, 11.093], [1.72, 7.318, 16.915], [7.301, 1.689, 15.044], [3.375, 5.991, 14.849], [3.994, 9.826, 18.206], [8.854, 2.534, 17.023]]}, "run_times": ["melt and quench of 2 cells with the learned potential PET-MAD, 64 runs (154 atoms): 2,233 to 4,545 s each on 4 vCPUs (AMD EPYC, Intel Xeon).", "r²SCAN relaxation, 128 runs (154 atoms): 103 to 852 s each on 16 vCPUs (AMD EPYC, Intel Xeon).", "HSE06 single point, 4 runs (154 atoms): 422 to 694 s each on 16 vCPUs (AMD EPYC)."]}